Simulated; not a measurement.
{"formula": "C7H5F2NO2", "space_group": "P2_12_12_1", "property": "orbital make-up of the electronic states", "method": {"name": "r²SCAN+rVV10, with Löwdin's projections of the states", "program": "our DFT code", "known_error": "In our tests on 61 crystals, our DFT code and VASP agreed within 0.05 eV on a centre and 1 point on a share nine times in ten, but another choice of orbitals often changes a share by 10 to 60% of itself, and typically moves a centre by 0.1 eV, or by 0.3 for an early metal's d and 0.7 for a metal's p."}, "notes": ["Our DFT code projects the states on free atoms' orbitals, made orthogonal by Löwdin's method, and our own script averages over energy, so counts and shares are approximate.", "A shell's centre is the mean energy of the middle 80% of its filled states, over all its element's atoms, and its marks are the means around their 10% and 90% points. Its count includes its share of the bonds, so a formally empty shell has one too.", "Energies are from the valence-band top, and states are counted down to −12 eV. A shell may have gaps between its marks, so its centre is a mean and needn't be a level. Weight in a distant band can pull a mark far out, and the centre too.", "The shares of the highest filled and the lowest empty state are means over any states that are degenerate with them. Those within 0.3 eV can differ, since a flatter band nearby can outweigh that state.", "The rest of the states lies in shells that aren't named, such as most elements' outer s, or in no orbital, as between the atoms.", "The remaining notes are on the crystal's structure and ground state.", "In a crystal of molecules, the gap in r²SCAN+rVV10 was typically 35 to 45% narrower than by G₀W₀ in our tests."], "caution": "Some of these results are doubtful; see the notes after them.", "values": {"filled_shells": {"C 2p": {"electrons_per_atom": 2.6, "centre_eV": -4.91, "lower_mark_eV": -9.7, "upper_mark_eV": -0.6}, "H 1s": {"electrons_per_atom": 0.6, "centre_eV": -6.37, "lower_mark_eV": -10.2, "upper_mark_eV": -3.0}, "O 2p": {"electrons_per_atom": 4.6, "centre_eV": -3.42, "lower_mark_eV": -8.2, "upper_mark_eV": -0.5}, "N 2p": {"electrons_per_atom": 3.5, "centre_eV": -5.63, "lower_mark_eV": -9.9, "upper_mark_eV": -0.1}, "F 2p": {"electrons_per_atom": 5.3, "centre_eV": -5.86, "lower_mark_eV": -9.1, "upper_mark_eV": -3.0}}, "shares_within_0.3_eV_of_the_valence_band_top_percent": {"O 2p": 33, "C 2p": 32, "N 2p": 27, "F 2p": 5, "the rest": 3}, "shares_within_0.3_eV_of_the_conduction_band_bottom_percent": {"C 2p": 75, "O 2p": 10, "N 2p": 8, "F 2p": 2, "the rest": 5}, "shares_of_the_highest_filled_state_percent": {"O 2p": 36, "N 2p": 30, "C 2p": 27, "F 2p": 3, "H 1s": 1, "the rest": 3}, "shares_of_the_lowest_empty_state_percent": {"C 2p": 76, "O 2p": 10, "N 2p": 7, "F 2p": 2, "the rest": 5}}, "structure": {"cell": {"a": 5.053, "b": 5.439, "c": 23.953}, "sites": [["C", "4a", 0.0328, 0.1201, 0.1493], ["C", "4a", -0.0244, 0.4509, 0.3936], ["C", "4a", 0.1388, 0.7319, 0.8499], ["C", "4a", 0.1512, 0.6136, 0.3079], ["C", "4a", 0.1523, 0.5627, 0.8068], ["C", "4a", 0.1759, 0.2739, 0.3931], ["C", "4a", 0.2083, 0.1019, 0.4406], ["H", "4a", -0.044, 0.7401, 0.5148], ["H", "4a", -0.0164, 0.8689, 0.8505], ["H", "4a", 0.0124, 0.5641, 0.7725], ["H", "4a", 0.1674, 0.9659, 0.0728], ["H", "4a", 0.2001, 0.5738, 0.0473], ["O", "4a", 0.0683, 0.9617, 0.9574], ["O", "4a", 0.0017, 0.9183, 0.5166], ["N", "4a", -0.0141, 0.0199, 0.4641], ["F", "4a", 0.1338, 0.7812, 0.267], ["F", "4a", 0.2188, 0.2963, 0.15]], "relaxed_in": "r²SCAN+rVV10", "starting_structure": "a measured one from the Crystallography Open Database"}, "ground_state": {"method": "r²SCAN+rVV10", "program": "our DFT code", "energy_above_hull_meV_per_atom": 380, "magnetic_order": "none"}, "notes_on_the_results": {"notes": ["What a shell has below the lowest energy that is counted, as in the 2s bands of N, O and F, is left out, so its count can be short. That limit may run through a band here, so the marks and centres of H 1s may depend on it.", "The remaining notes are on the crystal's structure and ground state.", "The crystal's relaxation moved far from the starting structure.", "Its volume ends 10% smaller and its cell's c ends 9% shorter than in the measured structure from which it began. The calculation leaves out thermal and zero-point expansion."]}, "run_times": {"this_property": ["Our DFT code, r²SCAN+rVV10 single point with density of states (68 atoms, 75 k-points, 330-point k-mesh for the density of states): 5.8 min on 16 vCPUs (Intel Xeon)."]}}